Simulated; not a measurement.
{"series": "Ions by the loss of X from MoH2X2, in the gas", "what_changes": "the ligand X", "about": "These values are gathered from the members' own records, and the series may have further members that aren't given here. A pair of members is compared in the methods that have both. The methods disagree on it if two put it in opposite orders, each by more than any stated margin, and it's otherwise too close to tell if one is within that margin. Signs are counted likewise. A percentage is null where the mean size is within the margin. Agreement between methods doesn't show that they're right.", "quantities": [{"quantity": "the threshold at 0 K of dissociative attachment, with the electron on what is lost, in eV", "methods_and_checks": ["A threshold is the least energy that an electron has to bring for the parts at rest, with no barrier or resonance calculated, and a negative one means that the step gives out energy. Single points in PySCF, in a triple-zeta basis with diffuse functions (quadruple zeta for CCSD(T)), on ωB97X-D3(BJ) structures, with a shared spin–orbit shift and, unless the value is vertical, zero-point energy. A member may never have been made. Each ion has the lowest form that any start reached. Other isomers weren't searched for, and may lie lower. Thresholds of attachment aren't checked against measurements."], "members": [{"member": "e⁻ + MoCp2H2 → MoCpH2 + Cp⁻ (X = Cp)", "ωB97M-V": 3.11, "PBE0-D3(BJ)": 3.15, "r²SCAN-D4": 3.08, "B2GP-PLYP-D3(BJ)": 3.64}, {"member": "e⁻ + Mo(EtCp)2H2 → Mo(EtCp)H2 + EtCp⁻ (X = EtCp, ethylcyclopentadienyl)", "ωB97M-V": 3.24, "PBE0-D3(BJ)": 3.24, "r²SCAN-D4": 3.15, "B2GP-PLYP-D3(BJ)": 3.77}, {"member": "e⁻ + Mo(iPrCp)2H2 → Mo(iPrCp)H2 + iPrCp⁻ (X = iPrCp, isopropylcyclopentadienyl)", "ωB97M-V": 3.24, "PBE0-D3(BJ)": 3.25, "r²SCAN-D4": 3.14, "B2GP-PLYP-D3(BJ)": 3.78}, {"member": "e⁻ + MoH2F2 → MoH2F + F⁻ (X = F)", "note": "The singlet of MoH2F2 lies too close to its triplet to be sure of its spin.", "ωB97M-V": 2.03, "PBE0-D3(BJ)": 2.03, "r²SCAN-D4": 2.16, "B2GP-PLYP-D3(BJ)": 2.02, "CCSD(T)": 2.03}, {"member": "e⁻ + MoH2Cl2 → MoH2Cl + Cl⁻ (X = Cl)", "ωB97M-V": 0.36, "PBE0-D3(BJ)": 0.44, "r²SCAN-D4": 0.53, "B2GP-PLYP-D3(BJ)": 0.52, "CCSD(T)": 0.45}], "agreement": {"margin": 0.05, "all methods": {"on_each_member's_sign": {"agree": 5, "disagree": 0}, "on_each_pair's_order": {"agree": 9, "disagree": 0, "too_close_to_tell": 1}}, "PBE0-D3(BJ) against ωB97M-V": {"on_each_member's_sign": {"agree": 5, "disagree": 0}, "on_each_pair's_order": {"agree": 9, "disagree": 0, "too_close_to_tell": 1}, "mean_difference": 0.026, "mean_absolute_difference_as_percent_of_the_mean_size": 1.1, "mean_absolute_difference_in_changes_between_members_as_percent_of_their_mean_size": 2.9}, "r²SCAN-D4 against ωB97M-V": {"on_each_member's_sign": {"agree": 5, "disagree": 0}, "on_each_pair's_order": {"agree": 9, "disagree": 0, "too_close_to_tell": 1}, "mean_difference": 0.016, "mean_absolute_difference_as_percent_of_the_mean_size": 4.3, "mean_absolute_difference_in_changes_between_members_as_percent_of_their_mean_size": 10.9}, "B2GP-PLYP-D3(BJ) against ωB97M-V": {"on_each_member's_sign": {"agree": 5, "disagree": 0}, "on_each_pair's_order": {"agree": 9, "disagree": 0, "too_close_to_tell": 1}, "mean_difference": 0.35, "mean_absolute_difference_as_percent_of_the_mean_size": 14.8, "mean_absolute_difference_in_changes_between_members_as_percent_of_their_mean_size": 21.1}, "CCSD(T) against ωB97M-V": {"on_each_member's_sign": {"agree": 2, "disagree": 0}, "on_each_pair's_order": {"agree": 1, "disagree": 0}, "mean_difference": 0.045, "mean_absolute_difference_as_percent_of_the_mean_size": 3.8, "mean_absolute_difference_in_changes_between_members_as_percent_of_their_mean_size": 5.4}}}, {"quantity": "the threshold at 0 K of dissociative ionisation, in eV", "methods_and_checks": ["A threshold is the least energy that an electron has to bring for the parts at rest, with no barrier or resonance calculated, and a negative one means that the step gives out energy. Single points in PySCF, in a triple-zeta basis with diffuse functions (quadruple zeta for CCSD(T)), on ωB97X-D3(BJ) structures, with a shared spin–orbit shift and, unless the value is vertical, zero-point energy. A member may never have been made. Each ion has the lowest form that any start reached. Other isomers weren't searched for, and may lie lower. The check that follows covers only the members that are marked as within it. On 16 measured thresholds of dissociative ionisation (of halomethanes, three hydrides and three carbonyls), ωB97M-V is off by a mean of 0.25 eV (2.1%), which passes the limit of 3% that was set beforehand, as do its trends."], "members": [{"member": "e⁻ + MoCp2H2 → MoCpH2⁺ (rearranged) + Cp + 2 e⁻ (X = Cp)", "note": "MoCpH2⁺ has 1 new H–H contact at a bonding distance (0.88 Å). So this value isn't comparable with an intact ion's. ", "ωB97M-V": 11.53, "PBE0-D3(BJ)": 11.5, "r²SCAN-D4": 11.51, "B2GP-PLYP-D3(BJ)": 12.04}, {"member": "e⁻ + Mo(EtCp)2H2 → Mo(EtCp)H2⁺ (rearranged) + EtCp + 2 e⁻ (X = EtCp, ethylcyclopentadienyl)", "note": "Mo(EtCp)H2⁺ has 1 new H–H contact at a bonding distance (0.91 Å). So this value isn't comparable with an intact ion's.", "ωB97M-V": 11.29, "PBE0-D3(BJ)": 11.24, "r²SCAN-D4": 11.18, "B2GP-PLYP-D3(BJ)": 11.84}, {"member": "e⁻ + Mo(iPrCp)2H2 → Mo(iPrCp)H2⁺ (rearranged) + iPrCp + 2 e⁻ (X = iPrCp, isopropylcyclopentadienyl)", "note": "Mo(iPrCp)H2⁺ has 1 new H–H contact at a bonding distance (0.92 Å). So this value isn't comparable with an intact ion's.", "ωB97M-V": 11.28, "PBE0-D3(BJ)": 11.22, "r²SCAN-D4": 11.15, "B2GP-PLYP-D3(BJ)": 11.82}, {"member": "e⁻ + MoH2F2 → MoH2F⁺ (rearranged) + F + 2 e⁻ (X = F)", "note": "MoH2F⁺ has 1 new H–H contact at a bonding distance (0.77 Å). So this value isn't comparable with an intact ion's. The singlet of MoH2F2 lies too close to its triplet to be sure of its spin.", "ωB97M-V": 13.5, "PBE0-D3(BJ)": 13.44, "r²SCAN-D4": 13.88, "B2GP-PLYP-D3(BJ)": 13.46, "CCSD(T)": 13.52}, {"member": "e⁻ + MoH2Cl2 → MoH2Cl⁺ (rearranged) + Cl + 2 e⁻ (X = Cl)", "note": "MoH2Cl⁺ has 1 new H–H contact at a bonding distance (0.78 Å). So this value isn't comparable with an intact ion's.", "ωB97M-V": 11.98, "PBE0-D3(BJ)": 12.01, "r²SCAN-D4": 12.31, "B2GP-PLYP-D3(BJ)": 12.02, "CCSD(T)": 12.02}], "agreement": {"margin": 0.05, "all methods": {"on_each_member's_sign": {"agree": 5, "disagree": 0}, "on_each_pair's_order": {"agree": 8, "disagree": 0, "too_close_to_tell": 2}}, "PBE0-D3(BJ) against ωB97M-V": {"on_each_member's_sign": {"agree": 5, "disagree": 0}, "on_each_pair's_order": {"agree": 9, "disagree": 0, "too_close_to_tell": 1}, "mean_difference": -0.034, "mean_absolute_difference_as_percent_of_the_mean_size": 0.4, "mean_absolute_difference_in_changes_between_members_as_percent_of_their_mean_size": 4.1}, "r²SCAN-D4 against ωB97M-V": {"on_each_member's_sign": {"agree": 5, "disagree": 0}, "on_each_pair's_order": {"agree": 9, "disagree": 0, "too_close_to_tell": 1}, "mean_difference": 0.09, "mean_absolute_difference_as_percent_of_the_mean_size": 1.6, "mean_absolute_difference_in_changes_between_members_as_percent_of_their_mean_size": 28.5}, "B2GP-PLYP-D3(BJ) against ωB97M-V": {"on_each_member's_sign": {"agree": 5, "disagree": 0}, "on_each_pair's_order": {"agree": 8, "disagree": 0, "too_close_to_tell": 2}, "mean_difference": 0.32, "mean_absolute_difference_as_percent_of_the_mean_size": 2.8, "mean_absolute_difference_in_changes_between_members_as_percent_of_their_mean_size": 32.7}, "CCSD(T) against ωB97M-V": {"on_each_member's_sign": {"agree": 2, "disagree": 0}, "on_each_pair's_order": {"agree": 1, "disagree": 0}, "mean_difference": 0.03, "mean_absolute_difference_as_percent_of_the_mean_size": 0.2, "mean_absolute_difference_in_changes_between_members_as_percent_of_their_mean_size": 1.3}}}, {"quantity": "the threshold at 0 K of dissociative attachment, with the electron on what remains, in eV", "methods_and_checks": ["A threshold is the least energy that an electron has to bring for the parts at rest, with no barrier or resonance calculated, and a negative one means that the step gives out energy. Single points in PySCF, in a triple-zeta basis with diffuse functions (quadruple zeta for CCSD(T)), on ωB97X-D3(BJ) structures, with a shared spin–orbit shift and, unless the value is vertical, zero-point energy. A member may never have been made. Each ion has the lowest form that any start reached. Other isomers weren't searched for, and may lie lower. Thresholds of attachment aren't checked against measurements."], "members": [{"member": "e⁻ + MoCp2H2 → MoCpH2⁻ + Cp (X = Cp)", "note": "The double hybrid lies 0.62 eV outside the other functionals' range for this value. Either side may be wrong, as where one determinant describes a species badly.", "ωB97M-V": 3.77, "PBE0-D3(BJ)": 3.81, "r²SCAN-D4": 3.64, "B2GP-PLYP-D3(BJ)": 4.43}, {"member": "e⁻ + Mo(EtCp)2H2 → Mo(EtCp)H2⁻ + EtCp (X = EtCp, ethylcyclopentadienyl)", "note": "The double hybrid lies 0.68 eV outside the other functionals' range for this value. Either side may be wrong, as where one determinant describes a species badly. The triplet of Mo(EtCp)H2⁻ lies too close to its quintet to be sure of its spin.", "ωB97M-V": 3.84, "PBE0-D3(BJ)": 3.84, "r²SCAN-D4": 3.65, "B2GP-PLYP-D3(BJ)": 4.52}, {"member": "e⁻ + Mo(iPrCp)2H2 → Mo(iPrCp)H2⁻ + iPrCp (X = iPrCp, isopropylcyclopentadienyl)", "note": "The double hybrid lies 0.68 eV outside the other functionals' range for this value. Either side may be wrong, as where one determinant describes a species badly. The triplet of Mo(iPrCp)H2⁻ lies too close to its quintet to be sure of its spin.", "ωB97M-V": 3.85, "PBE0-D3(BJ)": 3.85, "r²SCAN-D4": 3.66, "B2GP-PLYP-D3(BJ)": 4.53}, {"member": "e⁻ + MoH2F2 → MoH2F⁻ + F (X = F)", "note": "The singlet of MoH2F2 lies too close to its triplet to be sure of its spin.", "ωB97M-V": 3.95, "PBE0-D3(BJ)": 3.84, "r²SCAN-D4": 4.08, "B2GP-PLYP-D3(BJ)": 3.99, "CCSD(T)": 3.86}, {"member": "e⁻ + MoH2Cl2 → MoH2Cl⁻ + Cl (X = Cl)", "ωB97M-V": 1.99, "PBE0-D3(BJ)": 2.03, "r²SCAN-D4": 2.22, "B2GP-PLYP-D3(BJ)": 2.13, "CCSD(T)": 1.93}], "agreement": {"margin": 0.05, "all methods": {"on_each_member's_sign": {"agree": 5, "disagree": 0}, "on_each_pair's_order": {"agree": 4, "disagree": 3, "too_close_to_tell": 3}}, "PBE0-D3(BJ) against ωB97M-V": {"on_each_member's_sign": {"agree": 5, "disagree": 0}, "on_each_pair's_order": {"agree": 4, "disagree": 0, "too_close_to_tell": 6}, "mean_difference": -0.006, "mean_absolute_difference_as_percent_of_the_mean_size": 1.1, "mean_absolute_difference_in_changes_between_members_as_percent_of_their_mean_size": 8.5}, "r²SCAN-D4 against ωB97M-V": {"on_each_member's_sign": {"agree": 5, "disagree": 0}, "on_each_pair's_order": {"agree": 7, "disagree": 0, "too_close_to_tell": 3}, "mean_difference": -0.03, "mean_absolute_difference_as_percent_of_the_mean_size": 5.0, "mean_absolute_difference_in_changes_between_members_as_percent_of_their_mean_size": 29.0}, "B2GP-PLYP-D3(BJ) against ωB97M-V": {"on_each_member's_sign": {"agree": 5, "disagree": 0}, "on_each_pair's_order": {"agree": 6, "disagree": 3, "too_close_to_tell": 1}, "mean_difference": 0.44, "mean_absolute_difference_as_percent_of_the_mean_size": 12.6, "mean_absolute_difference_in_changes_between_members_as_percent_of_their_mean_size": 45.5}, "CCSD(T) against ωB97M-V": {"on_each_member's_sign": {"agree": 2, "disagree": 0}, "on_each_pair's_order": {"agree": 1, "disagree": 0}, "mean_difference": -0.075, "mean_absolute_difference_as_percent_of_the_mean_size": 2.5, "mean_absolute_difference_in_changes_between_members_as_percent_of_their_mean_size": 1.5}}}]}